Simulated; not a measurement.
{"formula": "LaY2Pt", "space_group": "Pnma", "property": "orbital make-up of the electronic states", "method": {"name": "r²SCAN, with Löwdin's projections of the states", "program": "our DFT code", "known_error": "In our tests on 61 crystals, our DFT code and VASP agreed within 0.05 eV on a centre and 1 point on a share nine times in ten, but another choice of orbitals often changes a share by 10 to 60% of itself, and typically moves a centre by 0.1 eV, or by 0.3 for an early metal's d and 0.7 for a metal's p."}, "notes": ["Our DFT code projects the states on free atoms' orbitals, made orthogonal by Löwdin's method, and our own script averages over energy, so counts and shares are approximate.", "A shell's centre is the mean energy of the middle 80% of its filled states, over all its element's atoms, and its marks are the means around their 10% and 90% points. Its count includes its share of the bonds, so a formally empty shell has one too.", "Energies are from the Fermi level, and states are counted down to −12 eV, or −17 for La 5d and Y 4d. A shell may have gaps between its marks, so its centre is a mean and needn't be a level. Weight in a distant band can pull a mark far out, and the centre too.", "Densities of states are of both spins, and are converged to about 5%, except beside narrow peaks and in dips. Those at the Fermi level are averaged over about 0.1 eV, so beside a steep edge they take in its tail.", "The rest of the states lies in shells that aren't named, such as most elements' outer s, or in no orbital, as between the atoms. Most metals' empty p shells aren't projected on, so their neighbours' counts and shares take in part of that weight.", "The d shells of La and Y are wide enough to take in part of the neighbours' states, so their weight in the filled states and at the Fermi level can be too high.", "The f shell of La is empty in the free atom, so its count is mixed in from other states, and its weight in the filled states and at the Fermi level depends much on the projection.", "These states are calculated without spin–orbit coupling, which would split Pt 5d."], "caution": "The crystal's structure or ground state is in some doubt; see the notes after the results.", "values": {"filled_shells": {"La 5d": {"electrons_per_atom": 2.4, "centre_eV": -1.56, "lower_mark_eV": -4.1, "upper_mark_eV": -0.2}, "La 4f": {"electrons_per_atom": 0.1, "centre_eV": -1.81, "lower_mark_eV": -3.9, "upper_mark_eV": -0.2}, "Y 4d": {"electrons_per_atom": 1.9, "centre_eV": -1.55, "lower_mark_eV": -4.0, "upper_mark_eV": -0.2}, "Pt 5d": {"electrons_per_atom": 8.9, "centre_eV": -3.77, "lower_mark_eV": -4.1, "upper_mark_eV": -3.3}}, "states_at_the_fermi_level_per_eV_per_atom": 0.8, "mean_states_per_eV_per_atom_in_ranges_from_the_fermi_level": {"−1.5 to 0 eV": 0.83, "−0.3 to 0 eV": 0.95, "0 to 0.3 eV": 0.97, "0 to 1.5 eV": 1.24}, "shares_at_the_fermi_level_percent": {"Y 4d": 47, "La 5d": 29, "Pt 5d": 3, "La 4f": 3, "the rest": 18}, "states_at_the_fermi_level_per_eV_per_atom_of_its_element": {"La 5d": 0.93, "La 4f": 0.091, "Y 4d": 0.76, "Pt 5d": 0.11}}, "structure": {"cell": {"a": 7.187, "b": 10.037, "c": 6.588}, "sites": [["La", "4c", 0.0325, 0.25, 0.1373], ["Y", "8d", 0.1696, 0.0654, 0.6769], ["Pt", "4c", 0.3815, 0.25, 0.9296]], "relaxed_in": "r²SCAN", "starting_structure": "a calculated one from the Alexandria database"}, "ground_state": {"method": "r²SCAN", "program": "our DFT code", "energy_above_hull_meV_per_atom": 23, "magnetic_order": "ferromagnetic"}, "notes_on_the_results": {"notes": ["Within 1.5 eV of the Fermi level the density of states, per eV and atom and averaged over about 0.1 eV, is highest (1.58) at +1.25 eV. Within 1.5 eV of the Fermi level it is lowest (0.52) at −1.35 eV.", "The remaining notes are on the crystal's structure and ground state.", "DFT often gives a metal weak moments that the real one lacks, so this one's may not be real."]}, "run_times": {"this_property": ["Our DFT code, r²SCAN single point with density of states (16 atoms, 120 k-points, 630-point k-mesh for the density of states, spin-polarised): 3.5 min on 16 vCPUs (Intel Xeon)."]}}